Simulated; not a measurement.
{"formula": "Tl2AgF8", "space_group": "C2/m", "property": "Bader charges", "method": {"name": "r²SCAN, with Bader's analysis of the density", "program": "our DFT code", "known_error": "In our tests on over 100 crystals, our DFT code's and VASP's mean charges of an element differed by 0.01 e in the median, and by about 0.3 e at most, in perchlorates, where our DFT code's match a calculation with all the electrons."}, "notes": ["A Bader charge is not an oxidation state: in a salt it's usually smaller, and in an alloy it also counts how the atoms share the space.", "Our own script averages the atoms' charges, and gives any maximum of the density on a bond between two like atoms of a non-metal or metalloid to those atoms.", "The values leave out spin–orbit coupling.", "The remaining notes are on the crystal's structure and ground state.", "r²SCAN can choose the wrong magnetic order, or give one to a crystal that really has none."], "caution": "The crystal's structure or ground state is in some doubt; see the notes after the results.", "structure": {"cell": {"a": 9.355, "b": 6.802, "c": 5.157, "beta": 102.03}, "sites": [["Tl", "4i", 0.3206, 0, 0.5636], ["Ag", "2a", 0, 0, 0], ["F", "4i", 0.124, 0, 0.7217], ["F", "4i", 0.445, 0, 0.2446], ["F", "8j", 0.1681, 0.2002, 0.2685]], "relaxed_in": "r²SCAN", "starting_structure": "a calculated one from the Alexandria database"}, "values": {"mean_charges_e": {"Tl": 1.98, "Ag": 1.35, "F": -0.66}, "mean_basin_volumes_Å3": {"Tl": 14.7, "Ag": 15.4, "F": 14.5}}, "ground_state": {"method": "r²SCAN", "program": "our DFT code", "energy_above_hull_meV_per_atom": 38, "magnetic_order": "antiferromagnetic"}, "notes_on_the_results": {"notes": ["The remaining notes are on the crystal's structure and ground state.", "Without a U, the gap in r²SCAN of a compound with moments on an open d shell can be several times too narrow."]}, "run_times": {"this_property": ["Our DFT code, r²SCAN single point with Bader charges (22 atoms, 120 k-points, spin-polarised): 37 s on 16 vCPUs (Intel Xeon)."]}}